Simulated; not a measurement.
{"formula": "Ca3AgO4", "space_group": "Cmmm", "property": "band gap and magnetic moments under pressure", "method": {"name": "r²SCAN, from cells of slightly less and more volume with the shape and atoms relaxed, at 0 K", "program": "dft", "known_error": "In our tests of r²SCAN on nine mostly stiff crystals without moments, the gap's dE/d ln V was on average 1.0 eV from the measured one and its dE/dP 7 meV per GPa, though a soft crystal's error per GPa can be many times that, and those tests say nothing of a magnet's slopes."}, "notes": ["The remaining notes are on the crystal's structure and ground state.", "r²SCAN can choose the wrong magnetic order, or give one to a crystal that really has none."], "caution": "Some of these results are doubtful; see the notes after them.", "structure": {"cell": {"a": 6.83, "b": 9.195, "c": 3.449}, "sites": [["Ag", "2a", 0, 0, 0], ["Ca", "2b", 0.5, 0, 0], ["Ca", "4f", 0.25, 0.25, 0.5], ["O", "4h", 0.2713, 0, 0.5], ["O", "4i", 0, 0.2413, 0]], "relaxed_in": "r²SCAN", "starting_structure": "a calculated one from the Alexandria database"}, "values": {"gap_slope_with_pressure_meV_per_GPa": -3.6, "gap_slope_with_log_volume_eV": 0.4, "least_direct_gap_slope_with_log_volume_eV": -0.1, "log_moment_slope_with_log_volume": 0.09, "hydrostatic_bulk_modulus_GPa": 111}, "ground_state": {"method": "r²SCAN", "program": "dft", "energy_above_hull_meV_per_atom": 68, "band_gap_eV": 0.41, "magnetic_order": "antiferromagnetic"}, "notes_on_the_results": {"notes": ["With 2% less and more volume (steps of 0.02 in ln V), and the shape and atoms relaxed, in the same magnetic order, the pressure changes by +2.34 and −2.11 GPa, which is a bulk modulus of 111 GPa. Each 1% of volume changes a by 0.43%, b by 0.21% and c by 0.36%.", "The r²SCAN gap changes by −9 meV when squeezed and by +7 meV when stretched, so dE/d ln V is 0.40 eV and dE/dP is −3.6 meV per GPa.", "The least direct gap changes by +1 meV when squeezed and by −3 meV when stretched, so its dE/d ln V is −0.10 eV and its dE/dP is 0.9 meV per GPa. The two sides differ, so that slope is rough.", "The integral of the spin density's size, which is 0.14 μB per atom, changes by −0.20% when squeezed and by +0.17% when stretched, so d ln m/d ln V is 0.09.", "Its elastic constants didn't settle whether the structure is mechanically stable, and these results are for it with its symmetry kept.", "A slope of under 1 eV in the volume is within the method's error, so even its sign is unsure.", "The remaining notes are on the crystal's structure and ground state.", "Another structure of this formula, one from OQMD in space group Pm-3m, lies 61 meV per atom below the crystal.", "Without a U, the gap in r²SCAN of a compound with moments on an open d shell can be several times too narrow."]}, "run_times": {"this_property": ["r²SCAN relaxation in a fixed cell, 7 runs (16 atoms, 196 k-points, spin-polarised): from 10 s (1 step) to 37 s (3 steps) on 16 vCPUs, summing to 2.3 min.", "r²SCAN single point with band energies, 3 runs (16 atoms, 196 k-points, bands at 44 k-points, spin-polarised): 15 to 22 s each on 16 vCPUs, summing to 53 s.", "Together these used 51 vCPU-minutes."]}}